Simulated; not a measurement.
{"step": "MoOCl4* → MoOCl3* + Cl*", "covered_by": "N(CH3)2*, 4 in the cell, or 3.2 a nm²", "face": "tetragonal MoSi₂(112)", "about": "Part of a network of reactions for the thermal atomic layer deposition of MoSi2 on itself. The slab was cut from the crystal at rev-vdW-DF2's lattice (a = 3.215, c = 7.867 Å), and is 8.3 Å thick, with its lowest 57% of atoms held and Si outermost. In rev-vdW-DF2 it had the lowest surface energy of 19 endings of 9 low-index faces that aren't polar, each in its smallest cell, at chemical potentials midway between those of the film's equilibria with its two neighbouring solids. In rev-vdW-DF2's tests of this slab with Cl, CO and an adatom, a finer k-mesh than the energies' moved an energy of adsorption by up to 0.02 eV (1.8%), a wider cell (where the site was the same) by 0.03 eV (2.3%), and more held layers by 0.09 eV (7.4%), where the percentages are of those energies' mean size. Its outer atoms shift off their symmetric places, in patterns that lie within 0.02 eV a cell of one another. The film is taken to be this form of the crystal, though it may grow in another, or be amorphous.", "method": "Plane-wave PAW DFT in our DFT code. rev-vdW-DF2 made the structures and vibrations, from starts that learned potentials proposed, and r²SCAN+rVV10, optB88-vdW and RPBE are single points on those structures. optB88-vdW is close kin to rev-vdW-DF2, so their agreement shows little. RPBE has no dispersion, so it binds large fragments too weakly, to the slab and to each other. A star marks what is adsorbed. Energies are electronic, with no zero-point energy unless they say so. PET-MAD ran with D3 dispersion. The slab is Mo24Si60, with its lowest 48 atoms held, in a cell of 1.24 nm² by 25 Å, with a dipole correction. Its k-mesh is 2×2 shifted for structures and 3×3 for energies, which are extrapolated from a Gaussian smearing of 0.2 eV. Each energy had a search for lower electronic states. rev-vdW-DF2's also tested for a magnet, and the other methods have spin only where it found one. In a bond or a structure the slab's atoms are marked (s) and the layer's (l), and z is from the slab's highest atom under the layer alone. Atoms count as bonded within 1.22 times the sum of their covalent radii plus 0.1 Å, and hollows of different stacking aren't told apart. Wavenumbers are with the slab held still, so by the reduced mass the stretch of a bond to one of its atoms is too low, by up to about half where that atom is much the lighter. The layer is held still too, so the stretch of a heavy atom's bond to one of its light atoms can be several times too low. The layer's copies are spectators, and whatever the equation names is added to them. Every structure has that same count, which stay whole on the slab but are arranged anew, and its energy is taken against the layer alone, as its own search arranged it, which needn't be the lowest way. What is added can squeeze the spectators into the rest of a small cell, which can cost more than on a wide face at this coverage. Only a metal atom that is added, bare or in a complex, may bond to spectators, and not if one of its ligands is their like. Any other bond to one counts as another species, and so as another step. Whether such a layer would form, or last at a process's temperature, isn't tested here. Each reactant and product is at its lowest found, in a cell of its own with the whole layer. But MoOCl4* was sought by landing the free molecule, so a lower form may lie behind a barrier. A path may pass through such a form, and the values still count from the given one.", "the_layer_alone_in_rev-vdW-DF2": {"copies_by_their_bonds": {"N to 1 Si": 4}}, "search": "The learned potential PET-MAD began 18 scans and 40 guesses with the bonds half made, tried tops in 112 further arrangements of the spectators, and refined the lowest. DFT tried 2 of its lowest paths, and a lower one may exist. Moves between sites, of the spectators too, are taken to be faster than the step.", "known_errors": ["Against 15 barriers of small molecules on Ru, Rh, Ir and NiAl, derived from measurements (three are those of functionals that match molecular beams, one of them RPBE), the mean absolute error was 0.41 eV (46% of the mean size) in rev-vdW-DF2, 0.50 (55%) in r²SCAN+rVV10, 0.35 (39%) in optB88-vdW and 0.16 (18%) in RPBE. On average rev-vdW-DF2 put the 7 from the gas 0.56 eV (77%) too low, the 5 splittings on the surface 0.29 eV (31%) too low and the 3 recombinations 0.28 eV (22%) too high. In rev-vdW-DF2, 29 differences between them of over 0.2 eV (0.87 on average) were 58% off, and 86% had the right sign. So rev-vdW-DF2 missed our pass mark (0.2 eV and 25%, with differences under 50% off and 85% right in sign). RPBE met it. Trends between faces are barely tested. No measured case had a halogen, a precursor or a large ligand, or was on Mo or a silicide.", "In all 26 whole reactions that were checked against tabulated enthalpies (of metal halides, carbonyls and RuO₄), all four methods put the way from the gaseous precursor to the film too far uphill, by a mean 1.6 to 1.9 eV a molecule (47% to 57% of the mean size). Their spread doesn't show this error, and how it's shared among the steps is unknown.", "That check is of clean faces. Among spectators only two values were checked, water's binding among O on Ru and CO's barrier to burning among O on Rh (with 0.44 of a layer, against the measured 0.5), and the mean absolute error was 0.18 eV (20% of the mean size) in rev-vdW-DF2, 0.33 (37%) in r²SCAN+rVV10, 0.18 (21%) in optB88-vdW and 0.27 (30%) in RPBE. These are too few for a pass.", "A lower arrangement may exist. A fragment that is no step's reactant has seldom had such a start.", "Of 161 random states and tops on covered faces, a search twice as long from another seed found one lower by over 0.1 eV for 29 (18%), by 1.12 eV at most, and only a higher one for 25. It found one for 1 of the 2 that had none.", "In 14 random cases with no spin in the narrower cells, VASP's r²SCAN+rVV10 gave the saddles' heights over their two ends within 0.008 eV of this program's on average (1.0% of their mean size), and 0.04 eV at worst."], "outcome": "The top is a saddle that was converged on DFT's forces, with a negative curvature along its mode. DFT relaxations from its two sides gave the structures before and after it. Those could stop at 0.05 eV/Å, so either may be a shelf and no true minimum.", "top_above_the_reactants_eV": {"covered": {"rev-vdW-DF2": 0.26, "r²SCAN+rVV10": 0.41, "optB88-vdW": 0.36, "RPBE": 0.6, "range": "0.34 eV, 83% of their mean size (0.15 eV without RPBE)"}, "clean": {"rev-vdW-DF2": 0.19, "r²SCAN+rVV10": 0.17, "optB88-vdW": 0.18, "RPBE": 0.07}}, "top_above_the_free_molecule_eV": {"covered": {"rev-vdW-DF2": -2.32, "r²SCAN+rVV10": -2.76, "optB88-vdW": -2.42, "RPBE": 0.32, "range": "3.08 eV, 158% of their mean size (0.44 eV without RPBE)", "signs": "differ, but only by RPBE's"}, "clean": {"rev-vdW-DF2": -2.72, "r²SCAN+rVV10": -3.1, "optB88-vdW": -2.79, "RPBE": -1.48}}, "rise_of_the_top_from_the_clean_face_eV": {"rev-vdW-DF2": 0.4, "r²SCAN+rVV10": 0.34, "optB88-vdW": 0.36, "RPBE": 1.8, "range": "1.46 eV, 201% of their mean size (0.06 eV without RPBE)", "signs": "agree"}, "entrance": "PET-MAD pressed the molecule through the layer onto the slab and lifted it off in several ways, and DFT relaxed only the highest point of the lowest one or two, with the height of its centre held and springs that keep its bonds from stretching far, which can raise it. A point whose layer then moved by over 0.8 Å is passed over, so the easiest way in may be lower. It lay 4.5 Å from the slab, and at -0.96 eV against the free molecule in rev-vdW-DF2. So no clear barrier over the gas was seen, but the potential may hide one further in. The layer moved by up to 0.4 Å in that relaxation, so a point further in may lie higher.", "rates": {"about": "By transition-state theory, at kT/h over the highest in free energy of the top and the two sides, with no tunnelling, diffusion or count of equivalent paths. Where two fragments meet, a constant is per site, and is to be multiplied by both coverages. The adsorbate's atoms vibrate harmonically on a rigid slab, with imaginary modes and those under 50 cm⁻¹ raised to that, which understates the entropy of what is loosely bound. They leave out the layer's own vibrations and the entropy of its arrangements. The products apart have no energy here, so no rise to them is counted.", "°C": [200, 300, 400], "forward": {"rev-vdW-DF2_zero_point_change_to_the_top_eV": 0.0, "rev-vdW-DF2_prefactor_over_the_top_at_300_°C_per_s": "3.2e+11", "log10_rate_constant_per_s": {"rev-vdW-DF2": [8.7, 9.2, 9.5], "r²SCAN+rVV10": [7.1, 7.9, 8.4], "optB88-vdW": [7.7, 8.3, 8.8], "RPBE": [5.1, 6.2, 7.0], "range": [3.6, 3.0, 2.5], "range_without_RPBE": [1.6, 1.3, 1.1]}}, "from_the_gas": {"about": "Of an ideal gas that is trapped at every collision, and then either leaves or takes this step, on 15 sites a nm². It assumes a free way to where the path begins, which may be a ready hole in the layer, so the real chance may be orders of magnitude lower.", "collisions_per_site_and_s_at_10_Pa": [5100.0, 4600.0, 4300.0], "log10_chance_per_collision_if_the_way_in_is_free": {"rev-vdW-DF2": [0.0, 0.0, 0.0], "r²SCAN+rVV10": [0.0, 0.0, 0.0], "optB88-vdW": [0.0, 0.0, 0.0], "RPBE": [-10.1, -9.3, -8.7], "range": [10.1, 9.3, 8.7], "range_without_RPBE": [0.0, 0.0, 0.0]}}}, "in_rev-vdW-DF2": {"apart": {"MoOCl4*": "Mo to 1 Mo and 1 Si; Cl to 1 Si (×2); O to 1 Si"}, "along_the_path": {"before": {"eV_against_the_top_on_the_structures_mesh": -0.02, "parting_Mo1–Cl5_Å": 2.62, "bonded": "Mo to 2 Mo and 4 Si; Cl to 1 Si (×3); O to 1 Mo and 1 Si"}, "top": {"eV_against_the_top_on_the_structures_mesh": 0.0, "parting_Mo1–Cl5_Å": 2.88, "bonded": "Mo to 2 Mo and 4 Si; Cl to 1 Si (×3); O to 1 Mo and 1 Si"}, "after": {"eV_against_the_top_on_the_structures_mesh": -0.36, "parting_Mo1–Cl5_Å": 3.68, "bonded": "Mo to 2 Mo and 5 Si; Cl to 1 Si (×3); O to 1 Mo and 1 Si"}}, "at_the_top": {"bonds_to_the_slab_Å": {"Mo1–Si(s)": [2.56, 2.64, 2.77, 2.78], "Mo1–Mo(s)": [3.2, 3.4], "Cl3–Si(s)": [2.31], "Cl4–Si(s)": [2.24], "Cl5–Si(s)": [2.17], "O6–Si(s)": [1.65], "O6–Mo(s)": [2.28]}, "own_bonds_Å": {"Mo1–Cl2": 2.41, "Mo1–Cl3": 2.56, "Mo1–Cl4": 2.63, "Mo1–Cl5": 2.88, "Mo1–O6": 2.17}, "bader_charge_e": -2.74, "bader_charges_e": {"Mo1": 1.09, "Cl2": -0.55, "Cl3": -0.61, "Cl4": -0.64, "Cl5": -0.67, "O6": -1.36}, "work_function_eV": {"the_layer_alone": 3.81, "with_it": 4.43}, "wavenumbers_cm-1": "74i 88 98 100 131 147 149 162 165 178 207 244 257 274 287 324 367 657", "to_the_nearest_spectators_Å": ["Cl3–H(l) 2.67", "Cl3–H(l) 2.87", "Cl5–C(l) 3.13"], "structure_Å": "Mo1 0.00 0.00 0.86; Cl2 0.66 -0.12 3.18; Cl3 -1.46 -1.88 1.80; Cl4 -1.96 1.35 1.98; Cl5 1.79 2.21 1.33; O6 1.53 -1.53 0.70; Si(s) 0.05 -0.21 -1.91; Mo(s) 2.51 -0.89 -1.25; Mo(s) -0.70 2.18 -1.38; Si(s) 1.60 1.43 -0.68; Si(s) -1.56 -1.84 -0.51; Si(s) -2.27 0.65 -0.12; Si(s) 1.07 -2.81 -0.24; H(l) -0.51 -4.37 1.94; H(l) -4.02 -1.12 2.85; C(l) 4.41 1.34 2.80"}}, "doubts": ["Some of these results are doubtful; see the notes after them."], "notes_on_the_results": {"doubts": ["MoOCl4* on the clean face moves distant atoms of the slab by up to 0.46 Å, so its energy may include a change of the face itself.", "On PET-MAD 17 of 64 starts of MoOCl4* on the clean face broke up, so it may split as it lands. Its state is only the lowest that stayed whole.", "The top, with the layer, moves an atom of the slab by about 1.36 Å, so it doesn't simply lie on the face as that was cut.", "The clean face's top moves distant atoms of the slab by up to 0.42 Å, so its energy may include a change of the face itself."]}, "run_times": ["a search for a fragment's layers with the learned potential PET-MAD (165 atoms): 3,953 s on 16 vCPUs (AMD EPYC).", "anneals by molecular dynamics, and relaxations with a learned potential, and not DFT (120 atoms): 122 s on one shared H100.", "relaxations with a learned potential, and not DFT (120 atoms): 3 s on one shared H100.", "rev-vdW-DF2 relaxation of a slab in our DFT code, 5 runs (120 atoms): 144 to 328 s each on 16 vCPUs (AMD EPYC).", "rev-vdW-DF2 single point on a slab in our DFT code, with a search for lower electronic states, 3 runs (120 to 126 atoms): 28 to 368 s each on 16 vCPUs (AMD EPYC).", "a search for a fragment's poses with the learned potential PET-MAD (90 atoms): 503 s on 16 vCPUs (AMD EPYC).", "a search for a step's saddles with the learned potential PET-MAD, 2 runs (90 to 126 atoms): 1,440 to 4,745 s each on 16 vCPUs (AMD EPYC, Intel Xeon).", "a search for a fragment's poses among spectators with the learned potential PET-MAD (126 atoms): 1,087 s on 16 vCPUs (AMD EPYC).", "rev-vdW-DF2 search for a saddle and its ends in our DFT code, with the learned potential PET-MAD choosing the steps (126 atoms): 538 s on 16 vCPUs (AMD EPYC).", "r²SCAN+rVV10 single point on a slab in our DFT code, with a search for lower electronic states, 2 runs (120 to 126 atoms): 116 to 168 s each on 16 vCPUs (AMD EPYC).", "optB88-vdW single point on a slab in our DFT code, with a search for lower electronic states, 2 runs (120 to 126 atoms): 53 to 63 s each on 16 vCPUs (AMD EPYC).", "RPBE single point on a slab in our DFT code, with a search for lower electronic states, 2 runs (120 to 126 atoms): 44 to 62 s each on 16 vCPUs (AMD EPYC, Intel Xeon).", "rev-vdW-DF2 force constants of an adsorbate by finite differences in our DFT code (126 atoms): 392 s on 16 vCPUs (AMD EPYC)."]}